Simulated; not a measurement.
{"formula": "CsNaTiO3", "space_group": "Cmcm", "property": "point defect", "of": {"defect": "Ti on Na's site"}, "method": {"name": "r²SCAN supercell at one k-point, searched from several starting structures in PBEsol, relaxed in VASP, given its energies by single points in our DFT code, corrected for its size, and set against HSE06's band edges", "program": "VASP 6.6.1 for the supercells' structures, with our DFT code for their energies, our DFT code for the band edges and the permittivity, and pydefect 0.10.1 for the correction", "known_error": "This sort of defect wasn't checked systematically, but donors' levels deeper than 0.1 eV were 0.4 eV from measured ones on average, and anion vacancies' 0.6 eV; formation energies were 0.5 eV off for Schottky and Frenkel pairs, nearly all in halides, and a like calculation of neutral oxygen vacancies was 0.8 eV off. All those tests but the oxygen vacancies' had VASP's energies for the supercells, and not our DFT code's. The cells weren't relaxed again in our DFT code, which would usually change the energies only slightly. A capture's relaxation and emission peak are more sensitive to that."}, "notes": ["Charges from +3 to −1 were calculated, in a supercell of 72 atoms whose images lie 11.2 Å apart. There, at one mean-value k-point, away from Γ, VASP relaxed 22 defect structures with PBEsol, and then, with r²SCAN, the best at each charge that the defect held. A relaxation stops, often at its first step in the second functional, once it is predicted to gain under 4 meV more in the first or 8 meV in the second, and that gain is counted. One that runs out of steps may have up to 50 meV left. The size correction (after Kumagai and Oba) uses a static permittivity of 7.4 to 16.1 by axis.", "Where Ti has a partly filled d or f shell, its levels are less sure, since r²SCAN misplaces such a shell.", "The remaining notes are on the crystal's structure and ground state.", "In a wide-gap oxide of Ti, V, Nb, Ta, Mo or W, the gap in r²SCAN is typically 0 to 15% below the measured edge of absorption, by our tests."], "caution": "Some of these results are doubtful; see the notes after them.", "values": {"host_band_gap_eV": 5.16, "stable_charges": [3, 2, 1, 0, -1], "transition_levels": [{"charges": "+3/+2", "above_valence_band_eV": 3.17, "below_conduction_band_eV": 1.99}, {"charges": "+2/+1", "above_valence_band_eV": 4.03, "below_conduction_band_eV": 1.13}, {"charges": "+1/0", "above_valence_band_eV": 4.29, "below_conduction_band_eV": 0.88}, {"charges": "0/-1", "above_valence_band_eV": 4.8, "below_conduction_band_eV": 0.37}], "formation_energy_with_fermi_level_at_valence_band_top_eV": {"+3": -9.16, "+2": -5.99, "+1": -1.96, "0": 2.33, "-1": 7.12}, "formation_energy_with_fermi_level_in_mid_gap_eV": -1.41, "growth_for_these_energies": {"favours_the_defect": "most", "chemical_potentials_from_elements_at_0_K_eV": {"Ti": -0.56, "Na": -0.16}, "in_equilibrium_with": ["elemental Cs", "solid Cs₂TiO₃ (structure by analogy)", "solid Na₆Ti₇O₁₄ (structure by analogy)"]}, "opposite_growth": {"chemical_potentials_from_elements_at_0_K_eV": {"Ti": -9.01, "Na": -1.85}, "in_equilibrium_with": ["O₂ gas at 1000 K and 1 bar", "solid Cs₆Ti₂O₇ from the Materials Project", "solid Na₄TiO₄ from the Materials Project"], "adds_to_formation_energy_eV": 6.75}, "unpaired_electrons": {"+3": 0, "+2": 1, "+1": 2, "0": 3, "-1": 2}, "capture_of_a_carrier": {"charge_before": 2, "captures": "hole", "zero_phonon_line_eV": 3.17, "relaxation_energy_eV": null, "mean_phonon_energy_meV": null, "huang_rhys_factor": null, "classical_barrier_to_nonradiative_capture_eV": null, "emission_peak_if_radiative_eV": null, "emission_width_at_300_K_eV": null}}, "structure": {"cell": {"a": 6.007, "b": 11.207, "c": 5.627}, "sites": [["Cs", "4c", 0, 0.2317, 0.25], ["Na", "4c", 0, 0.9265, 0.25], ["Ti", "4c", 0, 0.5484, 0.25], ["O", "4c", 0, 0.7045, 0.25], ["O", "8e", 0.2885, 0, 0]], "relaxed_in": "r²SCAN", "starting_structure": "a calculated one from the Materials Project"}, "ground_state": {"method": "r²SCAN", "program": "our DFT code", "energy_above_hull_meV_per_atom": 0, "magnetic_order": "none"}, "notes_on_the_results": {"notes": ["Those differ slightly, which adds to the error of any difference between the runs, and can by itself fail a check.", "Aligned by the mean electrostatic potential, HSE06's valence-band top lies 0.71 eV below r²SCAN's, and its conduction-band bottom 0.53 eV above r²SCAN's, whose gap is 3.92 eV with the supercell's settings. Unless it is said below, a deep level stays put while those edges move, so its depth changes by that edge's shift.", "The formation energies and levels are from single points in our DFT code with r²SCAN, at the same k-point, on the structures that VASP relaxed: the perfect cell's and the defect's at charges of +3, +2, +1, 0 and −1. The elements' energies are our DFT code's too, as the chemical potentials are. The structures, the spins, the orbitals that decide which states count and the relaxation that follows a capture are VASP's. So are r²SCAN's own gap and band edges above, and the energy by which the perfect crystal traps a carrier, which therefore compares only roughly with the energies here.", "At a charge of +3, it has 5 O at 1.87 to 1.99 Å, where Na had 5 O at 2.38 to 2.49 Å. At a charge of +2, with one unpaired electron and 91% of the atoms' spin on one Ti, it has 5 O at 1.93 to 2.11 Å, where Na had 5 O at 2.38 to 2.49 Å. At a charge of +1, with two unpaired electrons and 79% of the atoms' spin on one Ti, it has 5 O at 2.12 to 2.23 Å, where Na had 5 O at 2.38 to 2.49 Å. At a charge of 0, with three unpaired electrons and 54% of the atoms' spin on one Ti, it has 4 O at 2.07 Å, where Na had 5 O at 2.38 to 2.49 Å (of which 1 O is now 3.07 Å away), and lies 0.6 Å off the site. At a charge of −1, with two unpaired electrons and 46% of the atoms' spin on one Ti, it has 4 O at 2.05 to 2.12 Å, where Na had 5 O at 2.38 to 2.49 Å (of which 1 O is now 3.03 Å away), and lies 0.5 Å off the site.", "At a charge of +2 the defect can capture a hole from the valence-band top, which frees 3.17 eV. The energy that the atoms then give to phonons is too sensitive to the small forces that were left on the initial structure, so it isn't given, and nor is what follows from it. Any error in HSE06's gap passes into these energies. Transitions within Ti's own d or f shells weren't calculated. The hole is taken from its band's edge, though by this method it first traps itself in this crystal, by 0.64 eV, which would lower the zero-phonon line by as much.", "O₂ is taken as no richer than at 1000 K and 1 bar, and all else is at 0 K. With the Fermi level less than 3.05 eV above the valence-band top its energy is below zero, so it would form until it had pushed the Fermi level back.", "The level (0/−1) lies inside r²SCAN's own conduction band, and would leave the gap if it moved with that edge to HSE06's. By this method, the last electron at a charge of −1 is bound hardly more deeply, if at all, than one that traps itself in the perfect crystal, which gains 0.57 eV with its self-interaction avoided. So it may belong or pass to the host, and that charge may not be stable. Each charge's spin was chosen at a k-point that splits degenerate levels, and in PBEsol unless another came close there, so a higher one may be the true one. Only the nearest neighbours are listed, so longer bonds may be left out. In such a compound of Ti, HSE06's gap may be too wide as well as too narrow, and the levels' depths err with it. The edges' error also passes into the formation energies of charged states, and of those with a shallow or localised carrier."]}, "run_times": {"this_property": ["Our DFT code, r²SCAN single point (12 atoms, 48 k-points): 11 s on 4 vCPUs (Intel Xeon).", "Our DFT code, HSE06 single point with band energies, 2 runs (12 atoms, 36 k-points, bands at 1 k-point): 20 s each on 16 vCPUs (AMD EPYC).", "Our DFT code, r²SCAN single point with band energies (12 atoms, 90 k-points, bands at 4 k-points): 15 s on 4 vCPUs (Intel Xeon).", "Our DFT code, r²SCAN DFPT Γ-point phonons, permittivity and Born charges with their ground state (12 atoms, 48 k-points, further k-points of its own for the field's response): 19 s on 16 vCPUs (AMD EPYC).", "pydefect, finite-size charge corrections, 23 runs: 2 to 4 s each on 4 vCPUs, summing to 58 s.", "Our DFT code, r²SCAN single point, 6 runs (72 atoms, 1 k-point): from 40 s to 4.0 min (spin-polarised, charged cell) on 4 vCPUs (Intel Xeon), summing to 13 min.", "Its runs, timed or not, include those on the perfect crystal, and any on an element, but not those behind its hull of competing phases."]}}